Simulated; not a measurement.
{"formula": "MgCr5S8", "space_group": "I-4m2", "property": "band gap", "method": {"name": "HSE06, without phonons or spin–orbit coupling", "program": "dft", "known_error": "In our tests on 44 magnetic insulators of 3d metals, HSE06 missed the measured gap, mostly an edge of absorption, by 0.7 eV on average, and was usually too wide."}, "notes": ["The least direct gap is taken within one spin.", "HSE06 can open a false gap in a magnetic chalcogenide, pnictide or intermetallic compound of V, Cr, Fe, Co or Ni that is really a metal, or make a real gap far too wide: in one of our tests three times the measured one.", "Coordinates of k are in the reciprocal axes of the conventional cell.", "The remaining notes are on the crystal's structure and ground state.", "r²SCAN can choose the wrong magnetic order, or give one to a crystal that really has none."], "caution": "The crystal's structure or ground state is in some doubt; see the notes after the results.", "values": {"band_gap_eV": 1.25, "gap_type": "indirect", "valence_top_at": "Γ", "conduction_bottom_at": "zone-boundary point k = (0, 0, 1)", "least_direct_gap_eV": 1.72, "least_direct_gap_at": "Γ"}, "structure": {"cell": {"a": 7.321, "c": 9.638}, "sites": [["Mg", "2a", 0, 0, 0], ["Cr", "2c", 0, 0.5, 0.25], ["Cr", "8i", 0.2509, 0, 0.3752], ["S", "8i", 0.2178, 0, 0.6279], ["S", "8i", 0.2825, 0, 0.1286]], "relaxed_in": "r²SCAN", "starting_structure": "a calculated one from the Alexandria database"}, "ground_state": {"method": "r²SCAN", "program": "dft", "energy_above_hull_meV_per_atom": 19, "band_gap_eV": 0.26, "magnetic_order": "ferromagnetic"}, "notes_on_the_results": {"notes": ["Both edges belong to the majority spin.", "The remaining notes are on the crystal's structure and ground state.", "The crystal's relaxation began in space group F-43m with 14 atoms in the primitive cell, and didn't keep that symmetry.", "The gap depends on the magnetic order: on the k-points of the final runs in r²SCAN, an order with opposed spins at +7.7 meV per Cr has a gap about 0.4 eV wider than the given order's.", "Calculated moments can open a gap as narrow as this crystal's in one that is really a metal, as r²SCAN's do in TaSe₂, though a real gap may also be wider."]}, "run_times": {"this_property": ["HSE06 single point with band energies (14 atoms, 3×3×3 k-mesh, bands at 6 k-points, spin-polarised): 67 s on 16 vCPUs (AMD EPYC)."]}}